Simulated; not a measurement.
{"formula": "W2MoSe2S4", "space_group": "P-6m2", "property": "electronic permittivity and Born charges", "method": {"name": "HSE06 perturbation theory, with the ions held, on the structure from r²SCAN+rVV10", "program": "dft", "known_error": "In our tests of HSE06 on 19 crystals without moments, the electronic permittivity was typically 2% from the measured one, and at worst 35% too low."}, "notes": ["The indices and the reflectance, at normal incidence, hold well below the gap and above the vibrations, and the polarisability is by Clausius and Mossotti's relation. A single permittivity is a mean over directions, and the single index and the reflectance follow from the mean electronic permittivity. The principal indices are listed lowest first, and the birefringence is their spread.", "Tensors have x along a and y in the plane of a and b, and a Born tensor is that of the atom at its site's listed position, with a row for each direction of the field. An element's sites are numbered in the structure's order.", "The structure's stability wasn't tested in HSE06.", "The values leave out spin–orbit coupling.", "The remaining notes are on the crystal's structure and ground state.", "The gap in r²SCAN+rVV10 is typically 20 to 30% too narrow, by our tests."], "caution": "Some of these results are doubtful; see the notes after them.", "structure": {"cell": {"a": 3.21, "c": 19.655}, "sites": [["W", "2g", 0, 0, 0.327], ["Mo", "1c", "1/3", "2/3", 0], ["Se", "2g", 0, 0, 0.086], ["S", "2h", "1/3", "2/3", 0.2481], ["S", "2h", "1/3", "2/3", 0.4058]], "relaxed_in": "r²SCAN+rVV10", "starting_structure": "a calculated one from the Alexandria database"}, "values": {"electronic_permittivity": 10.6, "refractive_index": 3.25, "principal_refractive_indices": [2.212, 3.66, 3.66], "birefringence": 1.448, "reflectance_below_the_gap": 0.28, "electronic_polarisability_Å3_per_formula_unit": 31.9, "electronic_permittivity_tensor": [[13.4, 0, 0], [0, 13.4, 0], [0, 0, 4.89]], "born_charges_e": [{"site": "W", "mean": -0.44, "tensor": [[-0.5, 0, 0], [0, -0.5, 0], [0, 0, -0.31]]}, {"site": "Mo", "mean": -1.44, "tensor": [[-1.91, 0, 0], [0, -1.91, 0], [0, 0, -0.5]]}, {"site": "Se", "mean": 0.73, "tensor": [[0.97, 0, 0], [0, 0.97, 0], [0, 0, 0.26]]}, {"site": "S1", "mean": 0.22, "tensor": [[0.24, 0, 0], [0, 0.24, 0], [0, 0, 0.17]]}, {"site": "S2", "mean": 0.21, "tensor": [[0.24, 0, 0], [0, 0.24, 0], [0, 0, 0.13]]}]}, "ground_state": {"method": "r²SCAN+rVV10", "program": "dft", "energy_above_hull_meV_per_atom": 20, "magnetic_order": "none"}, "notes_on_the_results": {"notes": ["Where the gap without exact exchange is narrow or closed, as it is here, HSE06's electronic permittivity can be far off.", "The remaining notes are on the crystal's structure and ground state.", "In a separate calculation of its elastic constants at 0 K, a strain lowered the structure's energy, so it came out mechanically unstable. These values are for it undistorted."]}, "run_times": {"this_property": ["HSE06 single point (9 atoms, 98 k-points): 38 s on 16 vCPUs (Intel Xeon).", "HSE06 DFPT permittivity and Born charges with their ground state (9 atoms, 98 k-points, 288-point non-uniform k-mesh for the field's response in a reduced basis, 16-point k-mesh for the exact exchange in that response): 21 min on 32 vCPUs (Intel Xeon).", "Together these used 11 vCPU-hours."]}}